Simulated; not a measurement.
{"formula": "BaCu4Te3", "space_group": "Cmcm", "property": "band gap under pressure", "method": {"name": "r²SCAN, from cells of slightly less and more volume with the shape and atoms relaxed, at 0 K", "program": "dft", "known_error": "In our tests of r²SCAN on nine mostly stiff crystals without moments, the gap's dE/d ln V was on average 1.0 eV from the measured one and its dE/dP 7 meV per GPa, though a soft crystal's error per GPa can be many times that."}, "notes": ["The remaining notes are on the crystal's structure and ground state.", "r²SCAN puts Cu's and Ag's filled d levels too high, so such a compound's gap is typically 0.6 to 1.1 eV too narrow, and can close."], "caution": "Some of these results are doubtful; see the notes after them.", "structure": {"cell": {"a": 4.367, "b": 15.91, "c": 10.908}, "sites": [["Ba", "4c", 0, 0.2403, 0.25], ["Cu", "8f", 0, 0.0191, 0.114], ["Cu", "8f", 0, 0.441, 0.086], ["Te", "4c", 0, 0.5617, 0.25], ["Te", "8f", 0, 0.1456, 0.5512]], "relaxed_in": "r²SCAN", "starting_structure": "a guess, made by putting other elements into another crystal's structure, and relaxing or resizing it with learned potentials"}, "values": {"gap_slope_with_pressure_meV_per_GPa": -40.3, "gap_slope_with_log_volume_eV": 1.86, "least_direct_gap_slope_with_log_volume_eV": 1.86, "hydrostatic_bulk_modulus_GPa": 46.3}, "ground_state": {"method": "r²SCAN", "program": "dft", "energy_above_hull_meV_per_atom": 25, "band_gap_eV": 0.07, "band_gap_with_spin_orbit_eV": 0.0, "magnetic_order": "none"}, "notes_on_the_results": {"notes": ["With 1% less and more volume (steps of 0.01 in ln V), and the shape and atoms relaxed, the pressure changes by +0.47 and −0.45 GPa, which is a bulk modulus of 46.3 GPa. Each 1% of volume changes a by 0.17%, b by 0.32% and c by 0.50%.", "The r²SCAN gap changes by −19 meV when squeezed and by +18 meV when stretched, so dE/d ln V is 1.86 eV and dE/dP is −40.3 meV per GPa.", "The least direct gap changes by −19 meV when squeezed and by +18 meV when stretched, so its dE/d ln V is 1.86 eV and its dE/dP is −40.3 meV per GPa.", "Its elastic constants didn't settle whether the structure is mechanically stable, and these results are for it with its symmetry kept.", "Spin–orbit coupling closes the gap in r²SCAN, so these values, which leave it out, may be far off."]}, "run_times": {"this_property": ["r²SCAN relaxation in a fixed cell, 6 runs (16 atoms, 288 k-points): from 30 s (1 step) to 83 s (5 steps) on 16 vCPUs (Intel Xeon), summing to 6.1 min.", "r²SCAN single point with band energies, 3 runs (16 atoms, 120 k-points, bands at 140 k-points): 20 to 53 s each on 16 vCPUs, summing to 1.9 min.", "Together these used 2.1 vCPU-hours."]}}